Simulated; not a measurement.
{"formula": "CuSi2P3", "space_group": "Imm2", "property": "effective masses", "method": {"name": "HSE06 with spin–orbit coupling and without phonons, as the bare bands' conductivity masses, averaged over each edge's carriers at 300 K", "program": "dft"}, "notes": ["Coordinates of k are in the reciprocal axes of the conventional cell."], "caution": "Some of these results are doubtful; see the notes after them.", "structure": {"cell": {"a": 3.682, "b": 11.034, "c": 5.274}, "sites": [["Cu", "2a", 0, 0, 0], ["Si", "4d", 0, 0.3367, 0.0096], ["P", "2b", 0, 0.5, 0.2521], ["P", "4d", 0, 0.1664, 0.2505]], "relaxed_in": "r²SCAN", "starting_structure": "a calculated one from the Alexandria database"}, "values": {"electron_mass_mₑ": 0.37, "electron_mass_in_the_lightest_direction_mₑ": 0.15, "electron_mass_in_the_heaviest_direction_mₑ": 3.3, "electron_density_of_states_mass_mₑ": 0.82, "effective_density_of_conduction_states_at_300_K_per_cm3": 1.9e+19, "hole_mass_mₑ": 0.49, "hole_mass_in_the_lightest_direction_mₑ": 0.21, "hole_mass_in_the_heaviest_direction_mₑ": 2.8, "hole_density_of_states_mass_mₑ": 0.91, "effective_density_of_valence_states_at_300_K_per_cm3": 2.2e+19}, "ground_state": {"method": "r²SCAN", "program": "dft", "energy_above_hull_meV_per_atom": 5, "magnetic_order": "none"}, "notes_on_the_results": {"notes": ["Electrons at 300 K, from the DFT code's levels in HSE06, with spin–orbit coupling. The sums are on a k-mesh of 16,800 points, which is filled where there are carriers. HSE06's levels were found at 184 distinct points, and give a gap of 0.27 eV. The electrons lie in one valley at the zone-boundary point k = (0, 1, 0). Another minimum is 0.24 eV further from the gap, in two valleys at the zone-boundary point k = (0.5, 0.5, 0).", "Over all their valleys, the conductivity mass is 0.15 mₑ along a, 0.93 along b and 3.33 along c, with a harmonic mean of 0.37. The density-of-states mass is 0.82 mₑ, and so the complexity factor is 3.3, which is that mass over the conductivity mass's harmonic mean in all three directions, both unrounded, to the power 3/2. Among the calculated states within 0.1 eV of the edge, the next band lies at least 0.81 eV higher at the same wavevector.", "The least direct gap is only 0.27 eV. Light masses often go nearly as that gap, and then share HSE06's error in it. Their mean at 300 K can be well above the mass at the edge itself.", "Holes at 300 K, from the DFT code's levels in HSE06, with spin–orbit coupling. The sums are on a k-mesh of 12,288 points, which is filled where there are carriers. HSE06's levels were found at 152 distinct points, and give a gap of 0.27 eV. The holes lie in one valley at the zone-boundary point k = (0, 1, 0).", "Over all their valleys, the conductivity mass is 0.21 mₑ along a, 1.15 along c and 2.78 along b, with a harmonic mean of 0.49. The density-of-states mass is 0.91 mₑ, and so the complexity factor is 2.5, which is that mass over the conductivity mass's harmonic mean in all three directions, both unrounded, to the power 3/2. Among the calculated states within 0.1 eV of the edge, the next band lies at least 1.65 eV lower at the same wavevector.", "The remaining notes are on the crystal's structure and ground state.", "The crystal lies 5 meV per atom above another structure of this formula, one from Alexandria in space group Cc.", "The ground state's bands, in r²SCAN, touch or overlap only slightly, and that functional can close a real gap."], "on_the_method": {"known_error": "We have no test on so narrow a gap, and in our tests on 15 crystals without moments and with gaps over 1 eV, HSE06's electron masses were typically 10% from the measured ones, while holes' are less sure."}}, "run_times": {"this_property": ["HSE06 single point with band energies, 6 runs (6 atoms, 135 k-points): from 26 s (bands at 4 k-points) to 75 s (bands at 10 k-points) on 16 vCPUs, summing to 4.7 min.", "r²SCAN single point with band energies, 2 runs (6 atoms, 72 k-points, bands at 110 k-points): 6 to 7 s each on 4 vCPUs (AMD EPYC).", "HSE06+SOC single point with band energies, 25 runs (6 atoms, 72 k-points): from 53 s (bands at 1 k-point) to 20 min (bands at 31 k-points) on 16 vCPUs, summing to 1.9 h.", "Together these used 32 vCPU-hours."]}}